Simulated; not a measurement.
{"formula": "CaCu2Si", "space_group": "R-3m", "property": "relaxed structure and formation energy", "method": {"name": "r²SCAN", "program": "dft", "known_error": "On alloys and other crystals with few anions or none in our tests, it missed measured formation enthalpies by 0.05 eV per atom and volumes by 1.5% on average. Its competing phases and elements may have used any of our builds. Put on one zero, their energies agreed within 0.13 meV per atom in nine of ten, but about one magnetic run in fifty ended in another state."}, "notes": ["A learned potential took the relaxation's first steps, and DFT finished it. No distortion of lower symmetry was looked for, except any that an order of spins or orbitals brings, so the crystal may be unstable against one.", "The hull is built from a list of measured and predicted phases of these elements, in the same method. Most of those were relaxed by a learned potential and then loosely by DFT, which in a few left the potential's cell as it was.", "In our tests the cohesive energies of 22 transition metals missed by 0.4 eV per atom on average, and a compound carries its elements' errors in proportion.", "The states at the Fermi level are averaged over about 0.1 eV.", "The formation energy is relative to fcc Ca, fcc Cu and diamond Si."], "values": {"formation_energy_eV_per_atom": -0.33, "energy_above_hull_meV_per_atom": 14, "cohesive_energy_eV_per_atom": 3.96, "band_gap_eV": 0.0, "states_at_fermi_level_per_eV_per_atom": 0.32, "unenhanced_sommerfeld_coefficient_mJ_per_K2_per_mol_of_atoms": 0.76, "density_g_per_cm3": 4.54, "volume_Å3_per_atom": 17.85, "magnetic_order": "none", "dimensions_of_bonding": 3, "is_polar": false, "nearest_neighbours_Å": {"Cu–Si": 2.39, "Ca–Cu": 2.87}, "neighbours": {"Ca": "8 Cu (2 at 2.87 and 6 at 3.14 Å) and 6 Si at 3.42 Å", "Cu": "3 Si at 2.39 Å, 3 Cu at 2.48 Å and 4 Ca (1 at 2.87 and 3 at 3.14 Å)", "Si": "6 Cu at 2.39 Å and 6 Ca at 3.42 Å [distorted icosahedron]"}, "lowest_mixture_of_other_formulas": [{"formula": "CaCu5", "space_group": "P6/mmm", "share_of_atoms": 0.5, "formation_energy_eV_per_atom": -0.115, "structure_is_from": "the Materials Project"}, {"formula": "Ca2CuSi3", "space_group": "Fmmm", "share_of_atoms": 0.5, "formation_energy_eV_per_atom": -0.568, "structure_is_by_analogy": true}], "energy_above_that_mixture_meV_per_atom": 12}, "structure": {"cell": {"a": 4.083, "c": 14.841}, "sites": [["Ca", "3a", 0, 0, 0], ["Cu", "6c", 0, 0, 0.1931], ["Si", "3b", 0, 0, 0.5]], "relaxed_in": "r²SCAN", "before_relaxation": {"source": "a calculated one from the Alexandria database", "space_group": "R-3m", "cell": {"a": 4.115, "c": 14.923}, "sites": [["Ca", "3a", 0, 0, 0], ["Cu", "6c", 0, 0, 0.1953], ["Si", "3b", 0, 0, 0.5]]}}, "notes_on_the_results": {"notes": ["The crystal lies 14 meV per atom above another structure of this formula, one from Alexandria in space group P6_3/mmc. That structure has a formation energy of −0.344 eV per atom and 17.8 Å³ per atom, and is listed with 8 atoms in its primitive cell. On its own mesh of k-points, that structure's gap is zero in r²SCAN.", "No lower state came from starting with parallel spins."]}, "run_times": {"relaxation_and_ground_state": ["The learned potential PET-MAD, first guess at the structure, which DFT may not use (4 atoms): 17 s on 4 vCPUs (AMD EPYC).", "r²SCAN single point, 4 runs (4 atoms): from 5 s (500 k-points, light settings) to 9 s (196 k-points, spin-polarised) on 4 vCPUs (AMD EPYC), summing to 29 s.", "r²SCAN relaxation (4 atoms, 675 k-points, 5 steps): 12 s on 4 vCPUs (AMD EPYC).", "r²SCAN relaxation (4 atoms, 3,584 k-points, 5 steps): 13 s on 16 vCPUs (AMD EPYC).", "r²SCAN single point with band energies (4 atoms, 675 k-points, bands at 366 k-points): 11 s on 4 vCPUs (AMD EPYC).", "Together these used 8.1 vCPU-minutes."]}}